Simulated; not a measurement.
{"formula": "Rb2KPuO5", "space_group": "Immm", "property": "altermagnetism and spin splitting", "method": {"name": "r²SCAN+U (U = 1 eV on Pu)", "program": "dft", "known_error": "Its classing of a given order agreed with a second analysis for all 137 antiferromagnets in our tests, so it is as sure as the calculated order and structure."}, "notes": ["The values leave out spin–orbit coupling.", "The remaining notes are on the crystal's structure and ground state.", "The moments on plutonium are the spins alone, without the orbital moment, which opposes the spin and is usually as large or larger. The real moments on plutonium, and their order, may be quite different, or they may vanish.", "With spin–orbit coupling a gap in r²SCAN+U is usually too narrow, so it needn't be nearer the real one than the gap without.", "r²SCAN+U can choose the wrong magnetic order, or give one to a crystal that really has none."], "structure": {"cell": {"a": 4.308, "b": 6.183, "c": 12.96}, "sites": [["Rb", "4i", 0, 0, 0.2767], ["K", "2b", 0, 0.5, 0.5], ["Pu", "2d", 0.5, 0, 0.5], ["O", "2c", 0.5, 0.5, 0], ["O", "8l", 0, 0.2805, 0.1061]], "relaxed_in": "r²SCAN+U (U = 1 eV on Pu)", "starting_structure": "a calculated one from the Alexandria database"}, "values": {"is_altermagnet": false, "largest_spin_moment_within_a_sphere_μB": 1.15}, "ground_state": {"method": "r²SCAN+U", "program": "dft", "energy_above_hull_meV_per_atom": 6, "magnetic_order": "antiferromagnetic"}, "notes_on_the_results": {"notes": ["In the calculated order, spins are opposed in all of the Pu–Pu pairs at 4.31 Å and in all at 6.18 Å. The real crystal's pattern can be another.", "It isn't an altermagnet, since a translation takes one spin's atoms to the other's, which makes the two spins' bands the same at every k-point. None of the orders that were searched is one."]}}